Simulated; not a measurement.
{"formula": "BaScBi", "space_group": "I4/mmm", "property": "relaxed structure and formation energy", "method": {"name": "r²SCAN+rVV10", "program": "dft"}, "notes": ["A learned potential took the relaxation's first steps, and DFT finished it. No distortion of lower symmetry was looked for, except any that an order of spins or orbitals brings, so the crystal may be unstable against one.", "The values with spin–orbit coupling rest on a further run, with no atom moved and the spins started along c. All the others leave it out. In our tests on four compounds of Pb, formation energies lay 0.12 eV per atom below measured enthalpies on average without the coupling, and 0.03 below with it.", "The hull is built from a list of measured and predicted phases of these elements, in the same method. Most of those were relaxed by a learned potential and then loosely by DFT, which in a few left the potential's cell as it was.", "In our tests the cohesive energies of 22 transition metals missed by 0.4 eV per atom on average, and a compound carries its elements' errors in proportion.", "Without spin–orbit coupling, which lowers free atoms of Tl, Pb, Bi and Po, the cohesive energy is too high.", "The states at the Fermi level are averaged over about 0.1 eV.", "The formation energy is relative to bcc Ba, hcp Sc (ferromagnetic in r²SCAN+rVV10, unlike the real metal; the moments lower that metal by about 40 meV per Sc atom) and rhombohedral Bi.", "Our list of phases has no other structure of this formula, so none was compared.", "r²SCAN+rVV10 can give a metal moments that are too large, or that the real one lacks, and can choose the wrong order."], "structure": {"cell": {"a": 4.798, "c": 17.804}, "sites": [["Ba", "4e", 0, 0, 0.1732], ["Sc", "4c", 0, 0.5, 0], ["Bi", "4e", 0, 0, 0.3848]], "relaxed_in": "r²SCAN+rVV10", "before_relaxation": {"source": "a calculated one from the Alexandria database", "space_group": "I4/mmm", "cell": {"a": 4.828, "c": 18.162}, "sites": [["Ba", "4e", 0, 0, 0.1716], ["Sc", "4c", 0, 0.5, 0], ["Bi", "4e", 0, 0, 0.3868]]}}, "values": {"formation_energy_eV_per_atom": -0.835, "energy_above_hull_meV_per_atom": 53, "cohesive_energy_eV_per_atom": 3.83, "band_gap_eV": 0.0, "states_at_fermi_level_per_eV_per_atom": 0.62, "unenhanced_sommerfeld_coefficient_mJ_per_K2_per_mol_of_atoms": 1.46, "density_g_per_cm3": 6.34, "volume_Å3_per_atom": 34.16, "magnetic_order": "ferromagnetic", "kind_of_order_is_decided_in_this_method": true, "net_moment_μB_per_formula_unit": 0.93, "formation_energy_with_spin_orbit_eV_per_atom": -0.813, "band_gap_with_spin_orbit_eV": 0.0, "states_at_fermi_level_with_spin_orbit_per_eV_per_atom": 0.62, "dimensions_of_bonding": 3, "is_polar": false, "nearest_neighbours_Å": {"Sc–Bi": 3.16, "Ba–Bi": 3.55}, "neighbours": {"Ba": "5 Bi (4 at 3.55 and 1 at 3.77 Å), 4 Sc at 3.91 Å and 4 Ba at 4.36 Å", "Sc": "4 Bi at 3.16 Å, 4 Sc at 3.39 Å and 4 Ba at 3.91 Å", "Bi": "4 Sc at 3.16 Å and 5 Ba (4 at 3.55 and 1 at 3.77 Å)"}, "lowest_mixture_of_other_formulas": [{"formula": "Ba5Bi3", "space_group": "P6_3/mcm", "share_of_atoms": 0.533, "formation_energy_eV_per_atom": -1.155, "structure_is_from": "the Materials Project"}, {"formula": "Sc2Bi", "space_group": "P4/nmm", "share_of_atoms": 0.4, "formation_energy_eV_per_atom": -0.681, "structure_is_by_analogy": true}, {"formula": "Sc", "share_of_atoms": 0.067}], "energy_above_that_mixture_meV_per_atom": 53}, "notes_on_the_results": {"on_the_method": {"known_error": "On compounds with a large volume per atom in our tests, it missed measured formation enthalpies by 0.06 eV per atom and volumes by 1.7% on average. Its competing phases and elements may have used any of our builds. Put on one zero, their energies agreed within 0.13 meV per atom in nine of ten, but about one magnetic run in fifty ended in another state."}}, "run_times": {"relaxation_and_ground_state": ["The learned potential PET-MAD, first guess at the structure, which DFT may not use (6 atoms): 14 s on 4 vCPUs (Intel Xeon).", "r²SCAN+rVV10 single point, 5 runs (6 atoms): from 8 s (243 k-points, light settings) to 11 s (200 k-points, spin-polarised, light settings) on 4 vCPUs (AMD EPYC), summing to 50 s.", "r²SCAN+rVV10 single point, 9 runs (spin-polarised): from 7 s (12 atoms, 100 k-points, light settings) to 23 s (24 atoms, 72 k-points, light settings) on 16 vCPUs (AMD EPYC), summing to 2.1 min.", "r²SCAN+rVV10 relaxation (6 atoms, 243 k-points, spin-polarised, 4 steps): 11 s on 16 vCPUs (AMD EPYC).", "r²SCAN+rVV10 single point (6 atoms, 243 k-points, spin-polarised, light settings): 59 s on 4 vCPUs (AMD EPYC).", "r²SCAN+rVV10 single point with band energies (6 atoms, 512 k-points, bands at 127 k-points, spin-polarised): 18 s on 16 vCPUs (AMD EPYC).", "r²SCAN+rVV10 single point with density of states (6 atoms, 147 k-points, 1,176-point k-mesh for the density of states, spin-polarised): 12 s on 16 vCPUs (AMD EPYC).", "r²SCAN+rVV10+SOC single point with density of states (6 atoms, 147 k-points, 1,176-point k-mesh for the density of states): 27 s on 16 vCPUs (AMD EPYC).", "Together these used 60 vCPU-minutes."]}}